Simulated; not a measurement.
{"formula": "RbLi6SbO6", "space_group": "R-3m", "property": "relaxed structure and formation energy", "method": {"name": "r²SCAN", "program": "dft", "known_error": "On oxides and halides in our tests, it missed measured formation enthalpies by 0.07 eV per atom and volumes by 1% on average. Its competing phases and elements may have used any of our builds. Put on one zero, their energies agreed within 0.13 meV per atom in nine of ten, but about one magnetic run in fifty ended in another state."}, "notes": ["A learned potential took the relaxation's first steps, and DFT finished it. No distortion of lower symmetry was looked for, except any that an order of spins or orbitals brings, so the crystal may be unstable against one.", "The values with spin–orbit coupling rest on a further run, with no atom moved. All the others leave it out.", "The hull is built from a list of measured and predicted phases of these elements, in the same method. Most of those were relaxed by a learned potential and then loosely by DFT, which in a few left the potential's cell as it was.", "The formation energy is relative to bcc Rb, bcc Li, rhombohedral Sb and O₂ molecules.", "Our list of phases has no other structure of this formula, so none was compared.", "The gap in r²SCAN is typically 20 to 30% too narrow, by our tests."], "values": {"formation_energy_eV_per_atom": -2.008, "energy_above_hull_meV_per_atom": 0, "cohesive_energy_eV_per_atom": 4.14, "band_gap_eV": 4.15, "gap_is_direct": true, "least_direct_gap_eV": 4.15, "density_g_per_cm3": 4.02, "volume_Å3_per_atom": 10.17, "magnetic_order": "none", "formation_energy_with_spin_orbit_eV_per_atom": -2.005, "band_gap_with_spin_orbit_eV": 4.16, "least_direct_gap_with_spin_orbit_eV": 4.16, "dimensions_of_bonding": 3, "is_polar": false, "nearest_neighbours_Å": {"Li–O": 1.95, "Sb–O": 2.02, "Rb–Li": 2.97}, "neighbours": {"Rb": "12 Li at 2.97 Å and 12 O (6 at 3.02 and 6 at 3.08 Å) [distorted RbO₁₂ icosahedron]", "Li": "4 O (2 at 1.95 and 2 at 1.96 Å), 5 Li (2 at 2.41, 1 at 2.60 and 2 at 2.84 Å), 1 Sb at 2.84 Å and 2 Rb at 2.97 Å", "Sb": "6 O at 2.02 Å [SbO₆ octahedron, angles 87 to 93°]", "O": "4 Li (2 at 1.95 and 2 at 1.96 Å), 1 Sb at 2.02 Å and 2 Rb at 3.02 and 3.08 Å"}, "shortest_distances_of_other_pairs_Å": {"Rb–Sb": 3.6}, "lowest_mixture_of_other_formulas": [{"formula": "Li5SbO5", "space_group": "C2/m", "share_of_atoms": 0.524, "formation_energy_eV_per_atom": -2.038, "structure_is_from": "the Materials Project"}, {"formula": "Li2O", "space_group": "Fm-3m", "share_of_atoms": 0.286, "formation_energy_eV_per_atom": -1.982, "structure_is_from": "the Materials Project"}, {"formula": "Rb3SbO4", "space_group": "Pnma", "share_of_atoms": 0.191, "formation_energy_eV_per_atom": -1.695, "structure_is_from": "Alexandria"}], "energy_above_that_mixture_meV_per_atom": -51}, "structure": {"cell": {"a": 8.273, "c": 7.205}, "sites": [["Rb", "3a", 0, 0, 0], ["Li", "18g", 0.343, 0, 0.5], ["Sb", "3b", 0, 0, 0.5], ["O", "18h", 0.1182, 0.8818, 0.6532]], "relaxed_in": "r²SCAN", "before_relaxation": {"source": "a calculated one, made by putting other elements into a structure from the Materials Project or the Crystallography Open Database and relaxing it with the learned potential PET-OMat", "space_group": "R-3m", "cell": {"a": 8.391, "c": 7.268}, "sites": [["Rb", "3a", 0, 0, 0], ["Li", "18g", 0.342, 0, 0.5], ["Sb", "3b", 0, 0, 0.5], ["O", "18h", 0.1185, 0.8815, 0.6532]]}}, "notes_on_the_results": {"notes": ["Through its 4 O, Li shares edges with 3 Li and 1 Sb, and corners with 6 Li (Li–O–Li 93 to 136°) and 2 Sb. Through its 6 O, Sb shares edges with 6 Li, and corners with 12 Li. That count leaves out Rb.", "The relaxed crystal is itself among the listed phases, one built by analogy with a form of KLi₆SbO₆.", "No moments survive from a start with parallel spins.", "The band gap is direct, at Γ."]}, "run_times": {"relaxation_and_ground_state": ["The learned potential PET-MAD, first guess at the structure, which DFT may not use (14 atoms): 11 s on 4 vCPUs (AMD EPYC).", "r²SCAN single point, 3 runs (14 atoms): from 6 s (54 k-points) to 12 s (7×7×7 k-mesh) on 4 vCPUs (Intel Xeon), summing to 30 s.", "r²SCAN relaxation (14 atoms, 80 k-points, 6 steps): 14 s on 4 vCPUs (Intel Xeon).", "r²SCAN single point with band energies, 2 runs (14 atoms, 80 k-points): 6 s (bands at 3 k-points) and 11 s (bands at 64 k-points) on 4 vCPUs (Intel Xeon).", "r²SCAN+SOC single point with band energies (14 atoms, 54 k-points, bands at 8 k-points): 14 s on 4 vCPUs (Intel Xeon).", "Together these used 5.7 vCPU-minutes."]}}